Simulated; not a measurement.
{"formula": "SrNb3S6", "space_group": "P6_3/mcm", "property": "relaxed structure and formation energy", "method": {"name": "r²SCAN", "program": "dft", "known_error": "On compounds other than oxides and halides in our tests, it missed measured formation enthalpies by 0.06 eV per atom and volumes by 1.6% on average. Its competing phases and elements may have used any of our builds. Put on one zero, their energies agreed within 0.13 meV per atom in nine of ten, but about one magnetic run in fifty ended in another state."}, "notes": ["A learned potential took the relaxation's first steps, and DFT finished it. No distortion of lower symmetry was looked for, except any that an order of spins or orbitals brings, so the crystal may be unstable against one.", "The hull is built from a list of measured and predicted phases of these elements, in the same method. Most of those were relaxed by a learned potential and then loosely by DFT, which in a few left the potential's cell as it was.", "In our tests the cohesive energies of 22 transition metals missed by 0.4 eV per atom on average, and a compound carries its elements' errors in proportion.", "The states at the Fermi level are averaged over about 0.1 eV.", "A label such as Nb1 counts that element's sites, in the structure's order.", "The formation energy is relative to fcc Sr (ferromagnetic in r²SCAN, unlike the real metal; the moments lower that metal by about 8 meV per Sr atom), bcc Nb and orthorhombic S₈.", "Our list of phases has no other structure of this formula, so none was compared."], "caution": "Some of these results are doubtful; see the notes after them.", "values": {"formation_energy_eV_per_atom": -1.598, "energy_above_hull_meV_per_atom": 0, "cohesive_energy_eV_per_atom": 5.48, "band_gap_eV": 0.0, "states_at_fermi_level_per_eV_per_atom": 0.39, "unenhanced_sommerfeld_coefficient_mJ_per_K2_per_mol_of_atoms": 0.91, "density_g_per_cm3": 4.16, "volume_Å3_per_atom": 22.29, "magnetic_order": "none", "list_of_orders": [{"order": "parallel spins", "energy_meV_per_magnetic_atom": -2.8}, {"order": "no moments", "energy_meV_per_magnetic_atom": 0}], "dimensions_of_bonding": 3, "is_polar": false, "nearest_neighbours_Å": {"Nb–S": 2.48, "Sr–S": 2.96}, "neighbours": {"Sr": "6 S at 2.96 Å", "Nb1": "6 S at 2.50 Å and 6 Nb at 3.38 Å [NbS₆ trigonal prism]", "Nb2": "6 S at 2.48 Å and 6 Nb at 3.38 Å [NbS₆ trigonal prism]", "S": "3 Nb (2 at 2.48 and 1 at 2.50 Å) and 1 Sr at 2.96 Å"}, "shortest_distances_of_other_pairs_Å": {"Sr–Nb": 3.77}, "lowest_mixture_of_other_formulas": [{"formula": "SrNb2S4", "space_group": "Pbcm", "share_of_atoms": 0.633, "formation_energy_eV_per_atom": -1.686, "structure_is_by_analogy": true}, {"formula": "Nb25S48", "space_group": "Cm", "share_of_atoms": 0.348, "formation_energy_eV_per_atom": -1.236, "structure_is_from": "the Materials Project"}, {"formula": "SrS", "space_group": "Fm-3m", "share_of_atoms": 0.019, "formation_energy_eV_per_atom": -2.464, "structure_is_from": "the Materials Project"}], "energy_above_that_mixture_meV_per_atom": -54}, "structure": {"cell": {"a": 5.846, "c": 15.067}, "sites": [["Sr", "2b", 0, 0, 0], ["Nb", "2a", 0, 0, 0.25], ["Nb", "4c", "1/3", "2/3", 0.25], ["S", "12k", 0.336, 0, 0.1473]], "relaxed_in": "r²SCAN", "before_relaxation": {"source": "a guess, made by putting other elements into another crystal's structure, and relaxing or resizing it with learned potentials", "space_group": "P6_3/mcm", "cell": {"a": 5.858, "c": 15.006}, "sites": [["Sr", "2b", 0, 0, 0], ["Nb", "2a", 0, 0, 0.25], ["Nb", "4c", "1/3", "2/3", 0.25], ["S", "12k", 0.3364, 0, 0.1467]]}}, "notes_on_the_results": {"notes": ["Through its 6 S, Sr shares faces with 2 Nb, and corners with 12 Nb. Through its 6 S, Nb1 shares faces with 2 Sr, and edges with 6 Nb. Through its 6 S, Nb2 shares edges with 6 Nb, and corners with 6 Sr.", "The relaxed crystal is itself among the listed phases, one built by analogy with a form of PbNb₃S₆.", "This is the lowest state found from nine collinear starts. The list's distances and energies, per Nb, are from rougher runs with fewer k-points, on the structure relaxed from parallel spins. With the two compared states relaxed and with the full k-points, the lowest of them loses its moments."]}, "run_times": {"relaxation_and_ground_state": ["The learned potential PET-MAD, first guess at the structure, which DFT may not use (20 atoms): 10 s on 4 vCPUs (AMD EPYC).", "r²SCAN single point, 2 runs (20 atoms): 15 s (108 k-points, light settings) and 20 s (32 k-points, spin-polarised) on 4 vCPUs (AMD EPYC).", "r²SCAN single point, 12 runs: from 5 s (20 atoms, 108 k-points, spin-polarised, light settings) to 26 s (40 atoms, 54 k-points, spin-polarised, light settings) on 16 vCPUs (AMD EPYC), summing to 2.8 min.", "r²SCAN relaxation, 2 runs (20 atoms, 4 steps): 9 s (147 k-points) and 17 s (324 k-points) on 16 vCPUs (AMD EPYC).", "r²SCAN single point with band energies (20 atoms, 147 k-points, bands at 72 k-points): 15 s on 16 vCPUs (AMD EPYC).", "Together these used 59 vCPU-minutes."]}}